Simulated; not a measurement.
{"formula": "Hf0.25Zr0.75O2", "space_group": "Pbca", "property": "random alloy", "of": {"alloy": "Hf1-xZrxO2", "x": 0.75}, "method": {"name": "r²SCAN on a special quasirandom cell of 120 atoms, at 0 K and without the entropy of mixing; the gap is HSE06's without spin–orbit coupling, self-consistent on one k-point, plus what a dense mesh adds in the end members, and with degenerate band edges averaged", "program": "The DFT code, and icet 4.0 for the arrangement", "known_error": "In our tests on crystals other than halides to which it gave 4 to 6 eV, HSE06 missed 14 measured band gaps by 0.4 eV on average, nearly always too narrow, and 28 edges of absorption by as much, either way; in 15 alloys, mostly of tetrahedral semiconductors, its bowing was 0.2 eV off on average."}, "notes": ["A point with no name holds a band edge of an end member, and in the alloy may lie on a valley's slope.", "The distances are means over each shared site's 7 nearest atoms.", "The formation energy is relative to ω-Zr (lower in r²SCAN than its usual form), hcp Hf and O₂ molecules.", "Our list of phases has no other structure of this formula, so none was compared.", "Coordinates of k are in the reciprocal axes of the conventional cell."], "structure": {"cell": {"a": 5.09, "b": 10.073, "c": 5.26}, "sites": [[{"Hf": 0.25, "Zr": 0.75}, "8c", 0.2466, 0.1155, 0.0344], ["O", "8c", 0.0022, 0.0224, 0.7387], ["O", "8c", 0.1275, 0.7103, 0.3741]], "relaxed_in": "r²SCAN", "starting_structure": "one between the relaxed HfO2 and ZrO2, both begun in the structure of HfO2, which is a measured one from the Crystallography Open Database"}, "values": {"band_gap_eV": 5.47, "band_gap_with_spin_orbit_eV": 5.47, "gap_type": "indirect", "valence_top_at": "Γ", "conduction_bottom_at": "near k = (0.36, 0, 0.19)", "least_direct_gap_eV": 5.63, "gaps_to_the_conduction_edge_at_other_points_eV": {"near k = (0.37, 0, 0)": 5.49}, "bowing_at_this_x_eV": 0.31, "end_members_gaps_in_this_structure_eV": {"HfO2": 5.97, "ZrO2": 5.38}, "mixing_energy_meV_per_atom": 0.3, "interaction_parameter_eV_per_shared_site": 0.005, "formation_energy_eV_per_atom": -3.743, "density_g_per_cm3": 7.14, "volume_Å3_per_atom": 11.24, "volume_above_vegards_law_percent": 0.0, "mean_nearest_neighbour_distances_Å": {"Hf–O": 2.15, "Zr–O": 2.16}}, "ground_state": {"method": "r²SCAN", "program": "dft", "energy_above_hull_meV_per_atom": 14}, "notes_on_the_results": {"notes": ["Among measured and predicted phases the hull is of ZrO2 (P2_1/c) and HfO2 (P2_1/c), and lies 14 meV per atom below the end members in this structure, from which the mixing energy is taken.", "The structure is the supercell's average, in HfO2's symmetry, and the atoms lie up to 0.02 Å from its sites. A learned potential took the relaxation's first steps, and DFT finished it."]}, "run_times": {"this_property": ["r²SCAN single point, 7 runs (24 atoms): from 9 s (24 k-points) to 52 s (144 k-points) on 4 vCPUs, summing to 2.7 min.", "r²SCAN relaxation (24 atoms, 48 k-points, 5 steps): 20 s on 4 vCPUs (Intel Xeon 6975P-C).", "r²SCAN relaxation, 2 runs: 6 s (24 atoms, 48 k-points, 5 steps) and 75 s (120 atoms, 2×2×2 k-mesh, 4 steps) on 16 vCPUs (AMD EPYC).", "r²SCAN single point with band energies, 5 runs (24 atoms): from 7 s (5 k-points, bands at 3 k-points) to 40 s (48 k-points, bands at 76 k-points) on 4 vCPUs, summing to 79 s.", "r²SCAN single point with band energies, 3 runs: from 11 s (24 atoms, 48 k-points, bands at 38 k-points) to 33 s (120 atoms, 1 k-point, bands at 4 k-points) on 16 vCPUs, summing to 55 s.", "r²SCAN+SOC single point with band energies (24 atoms, 24 k-points, bands at 15 k-points): 31 s on 16 vCPUs (AMD EPYC).", "r²SCAN+SOC single point with band energies, 2 runs (24 atoms, 5 k-points, bands at 3 k-points): 19 to 22 s each on 4 vCPUs (AMD EPYC).", "The learned potential PET-MAD, first guess at the structure, which DFT may not use (24 atoms): 18 s on 4 vCPUs (AMD EPYC).", "The learned potential PET-MAD, relaxations of the shaken end members, with the choice of their supercell (120 atoms): 36 s on 4 vCPUs (AMD EPYC).", "HSE06 single point with band energies, 4 runs (24 atoms, bands at 3 k-points): from 23 s (18 k-points) to 45 s (5 k-points) on 16 vCPUs (AMD EPYC), summing to 2.1 min.", "icet and the learned potential PET-MAD, search for a special quasirandom structure, and its relaxation to start DFT from (120 atoms): 30 s on 4 vCPUs (AMD EPYC).", "HSE06 single point with unfolded bands (120 atoms, 1 k-point, bands at 3 k-points): 26 min on 16 vCPUs (AMD EPYC).", "Together these used 8.8 vCPU-hours.", "Of these, the runs added for a random alloy's supercell (methods run: r²SCAN, a learned potential, HSE06, r²SCAN+SOC) used 8.6 vCPU-hours.", "A calculation may also rest on runs that weren't added for it.", "Its runs, timed or not, include those on its pure end members."]}}